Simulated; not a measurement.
{"material": "amorphous In₁₉Ge₁₃Se₆₈", "nominal_atomic_percent": {"Ge": 13.0, "In": 19.0, "Se": 68.0}, "how_its_cells_were_made": "A learned potential (a NEP) cooled 6 melts of about 100 atoms (starting temperature 1200 K) at 0.7 K/ps, under 0.3 GPa, and another, PET-MAD, annealed them. VASP, in r²SCAN+rVV10 without spin, then relaxed each glass's atoms and volume at 0 K. The melts were cooled under a load, which was chosen to bring six trial glasses near their measured densities. So fast a quench leaves more disorder than a real glass has, and the composition may really crystallise or unmix.", "cell": "Number 6 of 6. One cell's values scatter about the glass's.", "atoms_in_the_cell": {"Ge": 13, "In": 20, "Se": 70}, "structure": {"method": "A learned potential's quench, last relaxed in r²SCAN+rVV10 by our DFT code.", "cubic_cell_side_angstrom": 14.416, "positions_angstrom": {"Ge": [[5.86, 2.58, 9.91], [2.05, 1.72, 13.68], [11.39, 12.09, 10.76], [0.41, 0.56, 1.67], [6.19, 3.67, 6.3], [1.57, 13.36, 7.61], [5.55, 9.7, 5.6], [13.48, 4.6, 4.05], [4.91, 3.97, 12.68], [11.81, 5.3, 11.02], [7.24, 1.66, 3.19], [10.44, 0.46, 12.58], [8.7, 6.94, 1.36]], "In": [[8.13, 14.28, 0.24], [12.56, 5.13, 7.27], [10.2, 3.68, 4.59], [1.28, 9.23, 3.6], [13.23, 1.57, 5.64], [0.35, 11.4, 0.71], [14.23, 12.67, 4.11], [12.52, 12.52, 7.47], [4.14, 11.17, 13.28], [7.95, 11.82, 4.48], [5.47, 13.33, 6.68], [7.63, 9.27, 13.1], [3.73, 7.56, 12.53], [5.95, 5.33, 3.24], [0.03, 7.77, 13.61], [3.65, 14.02, 10.81], [12.18, 8.52, 2.07], [8.76, 11.35, 7.88], [0.37, 6.59, 10.03], [11.68, 8.84, 8.43]], "Se": [[9.98, 10.32, 11.78], [14.12, 0.37, 8.07], [3.18, 0.15, 6.41], [5.64, 0.38, 9.27], [2.56, 6.85, 8.63], [12.35, 13.42, 12.42], [2.01, 1.61, 11.34], [12.85, 9.83, 14.29], [9.74, 8.45, 2.77], [12.4, 2.75, 3.12], [1.5, 9.27, 11.86], [10.24, 6.49, 7.9], [10.52, 2.3, 11.07], [3.59, 3.35, 0.1], [4.98, 13.52, 12.96], [1.97, 8.0, 1.32], [7.28, 3.7, 8.41], [4.44, 6.27, 9.88], [13.03, 6.17, 1.01], [13.13, 13.29, 1.57], [11.95, 13.68, 5.12], [9.69, 5.61, 9.99], [9.41, 1.31, 3.73], [11.08, 3.89, 12.76], [11.16, 2.82, 6.93], [5.29, 11.78, 4.38], [3.76, 3.97, 10.42], [6.71, 2.55, 12.12], [5.72, 1.7, 5.01], [10.95, 10.5, 6.52], [0.46, 5.65, 2.42], [4.58, 9.74, 7.77], [9.26, 9.34, 9.79], [1.03, 0.75, 3.95], [1.52, 11.5, 12.72], [14.38, 2.37, 0.2], [13.1, 10.85, 9.74], [9.18, 11.82, 0.76], [9.29, 4.56, 1.68], [0.57, 11.52, 6.44], [13.86, 7.55, 7.62], [5.48, 9.53, 11.62], [4.07, 4.75, 6.27], [0.31, 3.96, 5.95], [7.09, 10.71, 0.79], [5.93, 11.49, 8.58], [9.19, 7.24, 13.48], [5.8, 6.02, 13.09], [3.65, 4.44, 3.97], [10.02, 12.06, 2.97], [2.0, 11.58, 2.73], [2.31, 12.24, 9.52], [7.75, 5.09, 5.19], [6.49, 7.44, 1.94], [7.15, 3.55, 1.51], [11.68, 6.01, 4.66], [10.32, 1.22, 0.39], [8.13, 13.57, 6.41], [8.38, 13.79, 12.13], [1.59, 5.92, 12.46], [7.88, 9.46, 5.76], [2.38, 14.15, 0.54], [13.49, 4.23, 9.72], [12.61, 7.49, 11.45], [13.23, 9.69, 4.08], [2.42, 8.01, 5.51], [10.28, 13.34, 9.13], [3.93, 9.04, 0.47], [6.19, 0.03, 1.88], [4.48, 8.0, 4.35]]}}, "density": {"method": "The volume that VASP's r²SCAN+rVV10 gave after the learned potential's quench.", "known_error": "It was about 4% under the measured density in 32 chalcogenide glasses and films.", "g_per_cm3": 4.86}, "thermal_conductivity": {"method": "Calculated by the harmonic theory of Allen and Feldman, in r²SCAN+rVV10 without spin, by our plane-wave PAW DFT code. That relaxed the cell's atoms again at its volume, to 0.003 eV/Å, and found its force constants by perturbation theory, at 300 eV and Γ. They were interpolated to 4×4×4 wavevectors, with the long-ranged forces of the Born charges. A mode's diffusivity sums its couplings to the others by the heat flux, and we gave that sum's delta function a Gaussian's standard deviation of 0.39 meV, which is four spacings of the lower half of the modes. The modes have Bose–Einstein statistics, and the structure is frozen at every temperature. Anharmonicity, the long free paths of sound waves, any electrons' heat and a film's interfaces are left out.", "known_error": "It usually reads low, and it failed its check on changes. For about 35 chalcogenide glasses and films at room temperature, it gave a median of about 0.75 of the measured value, and 0.6 to 1.15 for eight in ten. Most bulk selenides read about 0.7, as did Ge₂Sb₂Te₅, the best-measured film, while one laboratory's films and two Te-rich glasses mostly read high. It followed the changes among bulk Ge–Ga–Se glasses, but among like tellurides it did worse than assuming none. Other temperatures are unchecked, and many such glasses soften or crystallise below 600 K.", "at_300_k_w_per_m_k": 0.164, "along_x_y_and_z_at_300_k_w_per_m_k": [0.134, 0.177, 0.18], "by_temperature_w_per_m_k": {"100 K": 0.147, "150 K": 0.157, "200 K": 0.161, "250 K": 0.163, "300 K": 0.164, "400 K": 0.165, "500 K": 0.166, "600 K": 0.166}}, "dielectric_response": {"method": "Perturbation theory in r²SCAN+rVV10 by our DFT code, on one shifted k-point, with the ions' part from the harmonic modes at Γ. One soft mode can dominate that part in a cell.", "known_error": "These weren't checked against measurements, and defect levels in a quenched cell's gap can inflate them. In 99 chalcogenide cells the electronic constant was a median 6% above that of a method in VASP, and the static one 9%.", "electronic_dielectric_constant": 7.27, "static_dielectric_constant": 12.6, "mean_born_charges_e": {"Ge": 2.52, "In": 3.0, "Se": -1.33}}, "run_times": ["r²SCAN+rVV10 relaxation, perturbation theory with a field and Allen–Feldman sums in our DFT code (103 atoms): 1,244 s on 16 vCPUs (AMD EPYC)."]}